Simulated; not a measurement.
{"formula": "Mg2TaPt9", "space_group": "P4/mmm", "property": "Bader charges", "method": {"name": "r²SCAN, with Bader's analysis of the density", "program": "our DFT code", "known_error": "In our tests on over 100 crystals, our DFT code's and VASP's mean charges of an element differed by 0.01 e in the median, and by about 0.3 e at most, in perchlorates, where our DFT code's match a calculation with all the electrons."}, "notes": ["A Bader charge is not an oxidation state: in a salt it's usually smaller, and in an alloy it also counts how the atoms share the space.", "Our own script averages the atoms' charges, and gives any maximum of the density on a bond between two like atoms of a non-metal or metalloid to those atoms.", "Electrons between the atoms, as in an electride, count as an atom's unless the density has a maximum there.", "The values leave out spin–orbit coupling."], "structure": {"cell": {"a": 3.944, "c": 11.799}, "sites": [["Mg", "2g", 0, 0, 0.338], ["Ta", "1a", 0, 0, 0], ["Pt", "1c", 0.5, 0.5, 0], ["Pt", "2e", 0, 0.5, 0.5], ["Pt", "2h", 0.5, 0.5, 0.333], ["Pt", "4i", 0, 0.5, 0.1642]], "relaxed_in": "r²SCAN", "starting_structure": "a calculated one from the Alexandria database"}, "values": {"mean_charges_e": {"Mg": 1.66, "Ta": 1.88, "Pt": -0.58}, "mean_basin_volumes_Å3": {"Mg": 5.0, "Ta": 11.4, "Pt": 18.0}}, "ground_state": {"method": "r²SCAN", "program": "our DFT code", "energy_above_hull_meV_per_atom": 6, "magnetic_order": "none"}, "run_times": {"this_property": ["Our DFT code, r²SCAN single point with Bader charges (12 atoms, 486 k-points): 41 s on 4 vCPUs (Intel Xeon)."]}}